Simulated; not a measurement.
{"formula": "Eu2Ir2O7", "space_group": "Fd-3m", "property": "Mössbauer parameters", "of": {"nucleus": "193Ir"}, "method": {"name": "r²SCAN", "program": "dft", "known_error": "These runs use the DFT code's usual PAW data, as the ground state did."}, "notes": ["The hyperfine field rests on the calculated magnetic order, leaves out its orbital and dipolar parts, which can be as large, and isn't given as a value. It has hardly been tested at this nucleus, and may be several times off.", "Spin–orbit coupling is left out, which can move the gradients at and beside Eu and Ir. In our tests it moved some heavy elements' by next to nothing, and Bi's in Bi₂Se₃ by over half.", "The gradients are those of the magnetic state, whose order, uneven filling of the orbitals or slight distortion can give a site a gradient or an asymmetry that the structure's symmetry forbids.", "The remaining notes are on the crystal's structure and ground state.", "r²SCAN can make the volume of a compound of divalent Eu 5% too small. It also binds trivalent Eu too weakly, by about 0.6 eV for each Eu atom beyond its usual error, in our test against measurement.", "r²SCAN can choose the wrong magnetic order in a metal."], "caution": "The crystal's structure or ground state is in some doubt; see the notes after the results.", "values": {"sites": {"Ir": {"isomer_shift_mm_per_s": -0.96, "quadrupole_splitting_mm_per_s": -2.51, "Vzz_1e21_V_per_m2": -16.3, "asymmetry": 0, "Vzz_axis": "along ⟨111⟩", "contact_hyperfine_field_T": null}}}, "structure": {"origin_choice": 2, "cell": {"a": 10.294}, "sites": [["Eu", "16c", 0, 0, 0], ["Ir", "16d", 0.5, 0.5, 0.5], ["O", "8a", 0.125, 0.125, 0.125], ["O", "48f", 0.4203, 0.125, 0.125]], "relaxed_in": "r²SCAN", "starting_structure": "a calculated one from the Materials Project"}, "ground_state": {"method": "r²SCAN", "program": "dft", "energy_above_hull_meV_per_atom": 0, "magnetic_order": "ferromagnetic"}, "notes_on_the_results": {"notes": ["The parameters are for atoms at rest. Velocities are for the γ ray of 73 keV. The splitting has the sign of eQVzz, for the ground level's tabulated quadrupole moment Q of +751 mb (Stone, IAEA, INDC(NDS)-0833, 2021).", "At Ir the calculation gives a contact hyperfine field of −1.7 T, counted as positive along the crystal's net spin moment.", "By Löwdin's projections in the DFT code, Ir's d orbitals hold 6.98 electrons, and dxy + dx²−y² − (dxz + dyz)/2 − dz² is −0.39, with z along the axis of Vzz. These counts move charge from anions to cations, so they compare only between sites with like neighbours, and to about 0.03 electron. A positive imbalance makes Vzz more positive, but uneven p orbitals, which aren't counted, often outweigh it.", "The isomer shift is against Ir metal, from the density at the nucleus by a straight line that is fitted to the measured shifts of 7 sites. So few sites make the known error itself unsure, and five of them are complex ions, which we calculated in salts of our own choice.", "The remaining notes are on the crystal's structure and ground state.", "Its Eu has a moment of about 6 μB, which marks it as trivalent, or nearly so. The real trivalent ion has no moment in its ground state, since its orbital moment, which is left out here, cancels its spin. r²SCAN also puts its one empty majority-spin 4f level at or just above the Fermi level, which closes any real gap or makes it far too narrow.", "r²SCAN puts europium's filled 4f states too high, which often closes a gap, and then makes its magnetic order unreliable. In that functional the crystal's electrons nearly fill whole bands, so the real one may well be a semiconductor."]}, "run_times": {"this_property": ["r²SCAN single point with electric field gradients (22 atoms, 9×9×9 k-mesh, spin-polarised): 4.0 min on 4 vCPUs (Intel Xeon).", "r²SCAN single point with electric field gradients on a coarser k-mesh as a check (22 atoms, 7×7×7 k-mesh, spin-polarised): 2.1 min on 4 vCPUs (Intel Xeon).", "r²SCAN single point (22 atoms, 432 k-points, spin-polarised): 34 s on 16 vCPUs (AMD EPYC).", "Together these used 34 vCPU-minutes."]}}